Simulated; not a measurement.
{"formula": "Ag5SbO5", "space_group": "C2/m", "property": "elastic stiffness", "method": {"name": "r²SCAN, from the stresses under strains of about 1% with the atoms relaxed, at 0 K", "program": "dft", "known_error": "In our tests of r²SCAN on semiconductors and insulators without moments, the bulk modulus was typically 6% from the measured one (167 crystals), and the shear modulus 4%, mostly too high (57). The strained cells have tetrahedra with Blöchl's correction."}, "notes": ["The constants are the independent ones, in Voigt's notation, with x along a and y in the plane of a and b.", "The values leave out spin–orbit coupling.", "The remaining notes are on the crystal's structure and ground state.", "r²SCAN puts Cu's and Ag's filled d levels too high, so such a compound's gap is typically 0.8 to 1.5 eV too narrow, and can close."], "values": {"bulk_modulus_GPa": null, "shear_modulus_GPa": null, "young_modulus_GPa": null, "poisson_ratio": null, "elastically_stable": false, "elastic_constants_GPa": {"C11": 136, "C12": 102, "C13": 51.2, "C22": 192, "C23": 89.4, "C33": 170, "C44": 10.2, "C55": 5.2, "C66": -3.8, "C15": -6.5, "C25": -2.2, "C35": -12.3, "C46": -6.7}, "density_g_per_cm3": 7.8}, "structure": {"cell": {"a": 12.158, "b": 4.033, "c": 6.967, "beta": 112.46}, "sites": [["Ag", "2a", 0, 0, 0], ["Ag", "4i", 0.3118, 0, 0.6699], ["Ag", "4i", 0.3521, 0, 0.0968], ["Sb", "2c", 0, 0, 0.5], ["O", "2d", 0, 0.5, 0.5], ["O", "4i", 0.0972, 0, 0.3242], ["O", "4i", 0.1479, 0, 0.755]], "relaxed_in": "r²SCAN", "starting_structure": "a calculated one from the Alexandria database"}, "ground_state": {"method": "r²SCAN", "program": "dft", "energy_above_hull_meV_per_atom": 41, "magnetic_order": "none"}, "notes_on_the_results": {"notes": ["The crystal is mechanically unstable, and has no moduli: a strain in the proportions ε₄ = 0.4, ε₆ = 1 lowers its energy."]}, "run_times": {"this_property": ["r²SCAN relaxation in a fixed cell for the elastic constants, 9 runs (11 atoms, 2,304 k-points): from 47 s (4 steps) to 2.2 min (5 steps) on 16 vCPUs (Intel Xeon), summing to 14 min.", "r²SCAN single point for the elastic constants (11 atoms, 2,304 k-points): 33 s on 16 vCPUs (Intel Xeon).", "Together these used 3.9 vCPU-hours."]}}